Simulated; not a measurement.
{"formula": "Ba5Sb2O2", "space_group": "P4/mmm", "property": "relaxed structure and formation energy", "method": {"name": "r²SCAN+rVV10", "program": "dft", "known_error": "On compounds with a large volume per atom in our tests, it missed measured formation enthalpies by 0.06 eV per atom and volumes by 1.7% on average. Its competing phases and elements may have used one too. Put on one zero, their energies agreed within 0.13 meV per atom in nine of ten, but about one magnetic run in fifty ended in another state."}, "notes": ["A learned potential took the relaxation's first steps, and DFT finished it. No distortion of lower symmetry was looked for, except any that an order of spins or orbitals brings, so the crystal may be unstable against one.", "The values with spin–orbit coupling rest on a further run, with no atom moved. All the others leave it out.", "The hull is built from a list of measured and predicted phases of these elements, in the same method. Most of those were relaxed by a learned potential and then loosely by DFT, which in a few left the potential's cell as it was.", "A label such as Ba1 counts that element's sites, in the structure's order.", "The formation energy is relative to bcc Ba, rhombohedral Sb and O₂ molecules.", "Our list of phases has no other structure of this formula, so none was compared.", "Without spin–orbit coupling, a narrow gap in r²SCAN+rVV10 of a compound of Sb, Te, Hg or Tl can be too wide as well as too narrow.", "With spin–orbit coupling a gap in r²SCAN+rVV10 is usually too narrow, so it needn't be nearer the real one than the gap without."], "caution": "Some of these results are doubtful; see the notes after them.", "structure": {"cell": {"a": 5.334, "c": 10.475}, "sites": [["Ba", "1a", 0, 0, 0], ["Ba", "4i", 0, 0.5, 0.2817], ["Sb", "1c", 0.5, 0.5, 0], ["Sb", "1d", 0.5, 0.5, 0.5], ["O", "2g", 0, 0, 0.2432]], "relaxed_in": "r²SCAN+rVV10", "before_relaxation": {"source": "a calculated one from the Alexandria database", "space_group": "P4/mmm", "cell": {"a": 5.423, "c": 10.618}, "sites": [["Ba", "1a", 0, 0, 0], ["Ba", "4i", 0, 0.5, 0.2832], ["Sb", "1c", 0.5, 0.5, 0], ["Sb", "1d", 0.5, 0.5, 0.5], ["O", "2g", 0, 0, 0.2445]]}}, "values": {"formation_energy_eV_per_atom": -1.998, "energy_above_hull_meV_per_atom": 42, "cohesive_energy_eV_per_atom": 4.49, "band_gap_eV": 0.59, "gap_is_direct": true, "least_direct_gap_eV": 0.59, "density_g_per_cm3": 5.36, "volume_Å3_per_atom": 33.12, "magnetic_order": "none", "formation_energy_with_spin_orbit_eV_per_atom": -1.999, "band_gap_with_spin_orbit_eV": 0.43, "least_direct_gap_with_spin_orbit_eV": 0.43, "dimensions_of_bonding": 3, "is_polar": false, "nearest_neighbours_Å": {"Ba–O": 2.55, "Ba–Sb": 3.51}, "neighbours": {"Ba1": "2 O at 2.55 Å (180° apart) and 4 Sb at 3.77 Å", "Ba2": "2 O at 2.70 Å (163° apart), 4 Sb (2 at 3.51 and 2 at 3.98 Å) and 6 Ba (4 at 3.77 and 2 at 3.98 Å)", "Sb1": "12 Ba (4 at 3.77 and 8 at 3.98 Å)", "Sb2": "8 Ba at 3.51 Å [cube]", "O": "5 Ba (1 at 2.55 and 4 at 2.70 Å) [OBa₅ square pyramid]"}, "lowest_mixture_of_other_formulas": [{"formula": "Ba4Sb2O", "space_group": "I4mm", "share_of_atoms": 0.778, "formation_energy_eV_per_atom": -1.814, "structure_is_by_analogy": true}, {"formula": "BaO", "space_group": "Fm-3m", "share_of_atoms": 0.222, "formation_energy_eV_per_atom": -2.831, "structure_is_from": "the Materials Project"}], "energy_above_that_mixture_meV_per_atom": 42}, "notes_on_the_results": {"notes": ["With a gap as narrow as this crystal's, r²SCAN+rVV10 can put the wrong valley lowest, as it does in Ge.", "The relaxed crystal is itself among the listed phases, one from Alexandria.", "No moments survive from a start with parallel spins.", "The band gap is direct, at Γ."]}, "run_times": {"relaxation_and_ground_state": ["The learned potential PET-MAD, first guess at the structure, which DFT may not use (9 atoms): 9 s on 4 vCPUs (Intel Xeon).", "r²SCAN+rVV10 single point, 3 runs (9 atoms): from 10 s (75 k-points) to 15 s (36 k-points, spin-polarised) on 4 vCPUs (AMD EPYC), summing to 38 s.", "r²SCAN+rVV10 relaxation (9 atoms, 64 k-points, 5 steps): 21 s on 4 vCPUs (AMD EPYC).", "r²SCAN+rVV10 single point with band energies (9 atoms, 72 k-points, bands at 63 k-points): 10 s on 16 vCPUs (AMD EPYC).", "r²SCAN+rVV10 single point with band energies (9 atoms, 72 k-points, bands at 3 k-points): 9 s on 4 vCPUs (AMD EPYC).", "r²SCAN+rVV10+SOC single point with band energies, 2 runs (9 atoms, 75 k-points): 7 s (bands at 9 k-points) and 12 s (with a search for the band edges over many further k-points) on 16 vCPUs (AMD EPYC).", "Together these used 13 vCPU-minutes."]}}